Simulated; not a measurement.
{"title": "SF₄ breaking its S–F bond, on bare rutile SnO₂(110)", "sort": "an etchant's dissociation", "process": "chemical etching, by neutral molecules or atoms in a vacuum, with no ions, light or solvent", "equation": "the surface + SF₄(g) → F (on 1 Sn) + SF₃ (on 1 O)", "notation": "A star marks an atom that is bound to the rest of the solid, a dot a dangling bond, and (g) one molecule or atom in the gas.", "surface": "bare rutile SnO₂(110).", "molecules": ["SF₄, sulfur tetrafluoride"], "series": [{"series": "A molecule breaks one of its bonds on a bare surface (the surface: bare rutile SnO₂(110))", "what_changes": "the etchant", "here": "SF₄"}, {"series": "A molecule breaks one of its bonds on a bare surface (the etchant: SF₄)", "what_changes": "the surface and its site", "here": "bare rutile SnO₂(110)"}], "method": {"slab": "The slab was cut from the bulk crystal, with 4 trilayers, of which the lowest 2 are held. Its back is bare and relaxed. For this record DFT relaxed all but the 72 held atoms of the slab's 144 (Sn₄₈O₉₆), in a periodic cell of 11.71 by 11.71 Å at 70° (1.29 nm²) that is 30 Å high. The cell's sides and the held atoms' places were set beforehand, with our DFT code, another plane-wave PAW code.", "dft": "Plane-wave PAW DFT in VASP 6.6.1, with a cutoff of 500 eV, the Γ point alone, Gaussian smearing of 0.01 eV and a dipole correction. Each gas is one molecule in a box, at the same cutoff. The PAW datasets are VASP's F_GW_new, O_GW_new, S_h and Sn_d, whose projectors are applied in real space on slabs. Structures were converged on r²SCAN+rVV10's own forces, to 0.03 eV/Å unless a doubt says otherwise, by our optimiser, in which a learned potential only chooses the next point. Each energy is then a single point from a fresh start, with its total moment held at a whole number. Where a closed shell on a slab had orbitals that polarise easily, or a narrow gap, a start with opposed moments was tried too, and a triplet if that won, if the gap was narrow or, in r²SCAN+rVV10, if one atom had filled and empty levels close together. A molecule with a small gap was tried at other total moments. Other methods began from r²SCAN+rVV10's moments, and on a slab kept an open shell's total. The lowest state is given, and that search can miss a lower one. The values in HSE06-D3(BJ), rev-vdW-DF2 and RPBE are such single points on r²SCAN+rVV10's structures, and not those methods' own minima or saddles. RPBE has no dispersion term, so can put a state that dispersion binds, as it does a large adsorbed molecule, far too high. Short launches in RPBE start each run, seed its spins, and print the charges of r²SCAN+rVV10's orbitals, which they then hold still. Their energies and forces, of which VASP can warn, aren't used. HSE06's exact exchange is on VASP's coarser grid (PRECFOCK = Fast), which by an estimate puts about 1% of such cases off by 0.02 to 0.05 eV, or over 10% of a small value.", "search": "Paths were searched with the potential PET-MAD (PET-MAD-S 1.6, learned from r²SCAN without spin), with D3(BJ) added. From 2 choices of reacting atoms it relaxed 96 poses with the bonds half made, tried to climb from 3 of them to saddles, and drove the bonds from 10 other starts, and found 8 paths, repeats included. One of the lowest paths was then tried in DFT. A lower path, or another reaction altogether, may exist. Any barrier between the gas and the path's start wasn't searched for in DFT. Beside those counts, a second search from 22 new starts, with another learned potential, offered DFT one further path. The lowest product was sought from poses of the whole gas, and then by 204 relaxations in another learned potential, with the fragments set down at random sites or as in like cases' products. DFT relaxed 2 of the forms that those searches gave. The times that are listed leave out those searches' runs on the potentials.", "zero_point_terms": "They are harmonic, from the vibrations of 14 atoms at and around the reacting bonds, with all the others held. DFT's are from central differences of 0.03 Å, which soften the turning of an X–H, so that a free H₂'s or HF's reads up to about 200i cm⁻¹. "}, "known_errors": ["This sort of step hasn't been checked against measurements. Where 17 saddles from the same search were set against experiments, mostly for small molecules on silicon and metals, r²SCAN+rVV10's energy from the gas was off by 0.38 eV on average (70% of their mean size), and too low in 16. These checks, and any counts of repeated searches, are from calculations in our DFT code, another code. The quickest 26 of 28 steps that were searched afresh in both codes had the same sort of outcome, though in one a search found only a part of the path. Their r²SCAN+rVV10 barriers and other energies differed by a mean 0.018 eV (under 2%), and by at most 0.05 eV but for two reaction energies (0.13 and 0.28 eV), whose searches probably found different products. The other 2 weren't compared.", "In a random 44 steps with a whole barrier, a harder search from another seed moved that by a mean 0.04 eV (3%), and lowered no highest saddle by over 0.05 eV, but in two it found only a barrier 0.3 or 0.5 eV (5 or 48%) higher. Of eight with a partial or stray path, it lowered one by 1.05 eV (75% of those barriers' mean). Of 11 with no barrier, it gave a saddle in one. ", "Energies are electronic ones, extrapolated to no smearing, with no zero-point, thermal or entropy terms and no spin–orbit coupling. They hold for this slab and coverage, and the slab's size wasn't varied for this case."], "doubts": ["Binding on this face changes with the number of layers. On the bare slab, split water is bound about 0.1 eV (6%) more weakly than with five or six."], "reacting_bonds": {"mechanism_searched": "One S–F bond parts. The halves were drawn towards open atoms of the surface, but are free to end anywhere, or to part further.", "site_and_mechanism": "with F drawn to Sn and S to O", "bonds_to_break": ["F148–S145"], "pairs_that_the_search_drew_together": ["Sn115–F148", "O139–S145"]}, "outcome": "No barrier was found along this path. DFT followed it downhill to the reacted state. It starts 0.30 eV below the reactants apart, with the gas's nearest atom 3.2 Å from one of the surface's.", "values": [{"quantity": "barrier from the path's start to its end", "definition": "No saddle was found, in r²SCAN+rVV10. The other methods didn't test that.", "eV": {"r²SCAN+rVV10": 0.0}}, {"quantity": "reaction energy", "definition": "The energy of the path's end less that of the reactants apart. It's negative where the step releases energy. The product is the minimum in which this path ends, and may not be the lowest.", "eV": {"r²SCAN+rVV10": -2.1, "HSE06-D3(BJ)": -1.97, "rev-vdW-DF2": -1.75, "RPBE": -0.91}, "agreement": "The slab's 3 methods with dispersion agree on the sign, and span 0.35 eV, or 17% of r²SCAN+rVV10's value. RPBE, without dispersion, has the same sign as r²SCAN+rVV10.", "zero_point_term_to_add_eV": {"r²SCAN+rVV10": 0.03}}], "notes": ["A separate search over sites and conformers found no product of this equation alone that lies more than 0.05 eV below this path's."], "states": {"about": "All of these are r²SCAN+rVV10's, unless a key names another method. An atom's number is its place in the cell, and a bonded neighbour is any atom within about 1.3 times the sum of the covalent radii, which at a saddle can be a mere contact. Energies count from the surface before the step, with any arriving gas far away. A slab's gap and edges are those of the whole thin slab at its k-points, surface states and underside included, so they aren't the material's own. Where a molecule has no bound empty level, its LUMO is a state of its box. The dipole is the whole cell's, and is positive where its positive end is on top. Bader's charges are from VASP's smooth valence density, in basins that critic2 found, and in tests lay up to 0.23 e from those of our DFT code (about 6% of Si's, and 10% of H's). ", "in_order": [{"state": "the surface before the step", "is": "a minimum", "bonded_neighbours_Å": {"Sn115": "O103 1.99, O133 2.05, O138 2.05, O127 2.05, O132 2.05", "O139": "Sn126 1.98, Sn121 1.98"}, "bader_charges_e": {"Sn115": 2.49, "O139": -1.2}, "gap_eV": {"r²SCAN+rVV10": 1.39, "HSE06-D3(BJ)": 2.37}, "band_edges_from_the_vacuum_eV": {"r²SCAN+rVV10": {"highest_filled": -7.83, "lowest_empty": -6.43}, "HSE06-D3(BJ)": {"highest_filled": -8.66, "lowest_empty": -6.29}}, "dipole_e_Å": -0.04}, {"state": "the arriving gas", "is": "a molecule of SF₄", "lengths_Å": {"F148–S145": 1.67}, "bonded_neighbours_Å": {"S145": "F146 1.56, F147 1.56, F148 1.67, F149 1.67", "F148": "S145 1.67"}, "bader_charges_e": {"S145": 2.6, "F148": -0.65}, "homo_lumo_gap_eV": {"r²SCAN+rVV10": 5.7, "HSE06-D3(BJ)": 7.05}}, {"state": "the path's start", "is": "no minimum, but the point from which DFT's free relaxation began, as the potential's search placed it", "energy_eV": -0.3, "lengths_Å": {"F148–S145": 1.7, "Sn115–F148": 3.95, "O139–S145": 3.45}}, {"state": "the path's end", "is": "a minimum", "energy_eV": -2.1, "lengths_Å": {"F148–S145": 2.53, "Sn115–F148": 1.97, "O139–S145": 1.88}, "bonded_neighbours_Å": {"Sn115": "F148 1.97, O132 2.07, O127 2.07, O103 2.09, O133 2.09, O138 2.09", "O139": "S145 1.88, Sn126 2.09, Sn121 2.10", "S145": "F147 1.55, F149 1.57, F146 1.63, O139 1.88", "F148": "Sn115 1.97"}, "bader_charges_e": {"Sn115": 2.6, "O139": -1.18, "S145": 2.52, "F148": -0.73, "sum over the atoms from the gas": -0.14}, "gap_eV": {"r²SCAN+rVV10": 1.43, "HSE06-D3(BJ)": 2.41}, "dipole_e_Å": -0.01}]}, "structures": {"about": "Positions in Å of the reacting groups and the atoms that hold them, with the vacuum along +z. The minima and saddles are r²SCAN+rVV10's. The slab is periodic in its plane, so two bonded atoms may be printed a cell apart.", "the path's start": "O103 9.79 2.75 15.35; Sn115 9.79 2.74 17.34; Sn121 13.02 0.91 17.75; Sn126 10.40 -0.92 17.74; O127 10.39 4.68 17.62; O132 7.76 2.85 17.62; O133 11.82 2.63 17.62; O138 9.20 0.80 17.62; O139 11.72 -0.02 18.93; S145 10.97 0.77 22.20; F146 10.25 1.57 23.33; F147 12.39 1.38 22.26; F148 10.55 2.03 21.15; F149 11.44 -0.32 23.37", "the path's end": "O103 9.78 2.76 15.42; Sn115 9.78 2.75 17.51; Sn121 13.06 0.96 17.64; Sn126 10.34 -0.95 17.60; O127 10.41 4.72 17.56; O132 7.72 2.83 17.55; O133 11.87 2.63 17.48; O138 9.18 0.75 17.46; O139 11.64 0.05 18.90; S145 10.89 0.51 20.56; F146 10.39 0.95 22.04; F147 12.03 1.56 20.65; F148 9.88 2.56 19.47; F149 11.67 -0.70 21.16"}, "run_times": ["search for the step's paths with the learned potential PET-MAD and D3(BJ) (149 atoms): 1,420 s on 16 vCPUs (Intel Xeon).", "starts for a second search with the learned potential PET-MAD and D3(BJ) (149 atoms): 469 s on 8 vCPUs (AMD EPYC).", "searches for saddles and their ends with a learned potential, and not DFT (149 atoms): 18 s on one shared H100.", "single points on a second search's paths with the learned potential PET-MAD and D3(BJ) (149 atoms): 55 s on 4 vCPUs (Intel Xeon).", "r²SCAN+rVV10 relaxation in VASP, with the learned potential PET-MAD choosing the steps, 4 runs (144 to 149 atoms): 484 to 3,320 s each on 32 vCPUs (AMD EPYC).", "r²SCAN+rVV10 single point in VASP, after a rough start in RPBE, 6 runs (144 to 149 atoms): 350 to 697 s each on 32 vCPUs (AMD EPYC, Intel Xeon).", "r²SCAN+rVV10 relaxation of a molecule in VASP, with the learned potential PET-MAD choosing the steps (5 atoms): 310 s on 8 vCPUs (AMD EPYC).", "r²SCAN+rVV10 single point of a molecule in VASP, after a rough start in RPBE (5 atoms): 101 s on 8 vCPUs (AMD EPYC).", "r²SCAN+rVV10 search for saddles and their ends in VASP, with the learned potential PET-MAD choosing the steps (149 atoms): 2,299 s on 32 vCPUs (AMD EPYC).", "rev-vdW-DF2 single point of a molecule in VASP, after a rough start in RPBE (5 atoms): 42 s on 8 vCPUs (AMD EPYC).", "RPBE single point of a molecule in VASP, after a rough start in RPBE (5 atoms): 24 s on 8 vCPUs (AMD EPYC).", "HSE06-D3(BJ) single point of a molecule in VASP, after a rough start in RPBE (5 atoms): 31 s on 8 vCPUs (AMD EPYC).", "rev-vdW-DF2 single point in VASP, after a rough start in RPBE, 2 runs (144 to 149 atoms): 1,679 to 2,082 s each on 16 vCPUs (AMD EPYC).", "RPBE single point in VASP, after a rough start in RPBE, 2 runs (144 to 149 atoms): 881 to 1,423 s each on 16 vCPUs (AMD EPYC).", "HSE06-D3(BJ) single point in VASP, after a rough start in RPBE, 2 runs (144 to 149 atoms): 1,620 to 2,202 s each on 32 vCPUs (AMD EPYC).", "r²SCAN+rVV10 force constants by finite differences in VASP, 2 runs (144 to 149 atoms): 8,261 to 10,180 s each on 32 vCPUs (AMD EPYC).", "r²SCAN+rVV10 force constants by finite differences in VASP (5 atoms): 965 s on 8 vCPUs (Intel Xeon)."]}